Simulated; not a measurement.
{"formula": "Hf3SnO8", "space_group": "P2", "property": "piezoelectric response", "method": {"name": "r²SCAN, from the Berry phases and stresses of strained cells, the Born charges and the vibrations at Γ, at 0 K", "program": "dft", "known_error": "In our tests of r²SCAN on three crystals like wurtzite, d₃₃ was 2 to 20% from the measured one, and a soft crystal's coefficients, or those whose electrons' and atoms' parts largely cancel, can be much further off."}, "notes": ["The coefficients are the independent ones of one domain, in Voigt's notation, with x along a and y in the plane of a and b. e is for a held strain, and d for a free crystal.", "The values leave out spin–orbit coupling.", "The remaining notes are on the crystal's structure and ground state.", "The gap in r²SCAN is typically 20 to 30% too narrow, by our tests."], "values": {"largest_longitudinal_e_C_per_m2": 0.36, "largest_longitudinal_d_pC_per_N": 2.3, "largest_shear_d_pC_per_N": 7.3, "size_of_hydrostatic_d_pC_per_N": 0.6, "largest_longitudinal_g_mV_m_per_N": 13.6, "largest_thickness_coupling_k2_percent": 0.2, "largest_shear_thickness_coupling_k2_percent": 0.9, "largest_clamped_film_e31f_C_per_m2": 0.5, "largest_harvesting_figure_GPa": 1.4, "e_C_per_m2": {"e14": 0.38, "e16": 0.25, "e21": -0.08, "e22": -0.12, "e23": -0.11, "e25": 0.09, "e34": -0.25, "e36": 0.11}, "d_pC_per_N": {"d14": 6.0, "d16": 2.5, "d21": 0.1, "d22": -0.4, "d23": -0.3, "d25": 0.8, "d34": -3.8, "d36": 0.9}, "elastic_constants_GPa": {"C11": 308, "C12": 172, "C13": 170, "C22": 266, "C23": 91.4, "C33": 321, "C44": 64.2, "C55": 109, "C66": 110, "C15": -2.4, "C25": -13.7, "C35": -3.8, "C46": -3.7}}, "structure": {"cell": {"a": 4.882, "b": 5.728, "c": 5.217, "beta": 90.51}, "sites": [["Hf", "1a", 0, 0, 0], ["Hf", "1b", 0, 0.6424, 0.5], ["Hf", "1c", 0.5, 0.4998, 0], ["Sn", "1d", 0.5, 0.1474, 0.5], ["O", "2e", 0.2208, 0.7115, 0.83], ["O", "2e", 0.231, 0.9239, 0.329], ["O", "2e", 0.2729, 0.4225, 0.3251], ["O", "2e", 0.2752, 0.2105, 0.8249]], "relaxed_in": "r²SCAN", "starting_structure": "a calculated one from the Materials Project"}, "ground_state": {"method": "r²SCAN", "program": "dft", "energy_above_hull_meV_per_atom": 34, "magnetic_order": "none"}, "notes_on_the_results": {"notes": ["The longitudinal e is largest in size along (x, y, z) = (−0.32, 0.62, 0.71), at −0.36 C/m². Of that, +0.05 comes from the electrons with the atoms held, and −0.41 from the atoms' shifts, to which the vibration at 112 cm⁻¹ (85% Hf, by kinetic energy) gives −0.30.", "A plate's most nearly longitudinal thickness vibration has a coupling k² of up to 0.2%, with the plate's normal along (x, y, z) = (−0.22, 0.69, 0.69). Along it, the static permittivity with the cell held is 18.7, and the stiffness against stretching is 276 GPa. A shear thickness vibration's k² is up to 0.9%, with the normal along (x, y, z) = (−0.32, 0.00, 0.95). Its motion is along (x, y, z) = (0.00, 1.00, 0.00), with an e of 0.34 C/m² in size and a stiffness at zero field of 71.2 GPa. The static permittivity along that normal is 20.7.", "In a film that its substrate holds in the plane, the transverse coefficient e₃₁,f, which is the charge on its faces for a stretch in the plane, is up to 0.50 C/m² in size, with the film's normal along (x, y, z) = (−0.91, 0.21, 0.37). With that normal, e₃₁,f is −0.50 C/m² for a stretch along (x, y, z) = (0.40, 0.70, 0.59), against +0.43 for one across that. Of the −0.50, +0.05 comes from the electrons with the atoms held, and −0.55 from the atoms' shifts. The harvesting figure e₃₁,f²/ε is up to 1.4 GPa, with the normal along (x, y, z) = (−0.91, 0.25, 0.32), where the film's relative permittivity is 19.5.", "In size, the largest longitudinal d is 2.3 pC/N, along (x, y, z) = (−0.33, 0.60, 0.73). The largest voltage coefficient g of a plate with electrodes on its faces, which is d over the free crystal's permittivity, both along its normal, is 13.6 mV m/N, along (x, y, z) = (−0.32, 0.63, 0.71). The largest shear coefficient of any cut is 7.3 pC/N in size, with the field along (x, y, z) = (−0.93, 0.00, 0.36), and the shear in the plane normal to the field. The hydrostatic coefficient, which is the polarisation that an equal pressure on all sides gives, is 0.6 pC/N in size. For a field along the polar axis, in whichever sense gives the larger result, the least of the three principal strain coefficients is −0.4 pC/N. That is no further from zero than its error of 0.8 pC/N, so its sign isn't settled."]}, "run_times": {"this_property": ["r²SCAN DFPT Γ-point phonons, permittivity and Born charges with their ground state (12 atoms, 72 k-points, further k-points of its own for the field's response): 28 s on 16 vCPUs (AMD EPYC).", "r²SCAN single point with Berry-phase polarisation, 9 runs (12 atoms, 5×5×5 k-mesh): 36 to 65 s each on 4 vCPUs (AMD EPYC), summing to 7.5 min.", "Together these used 38 vCPU-minutes."]}}